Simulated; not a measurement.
{"formula": "PtCrHfO6", "space_group": "P4_2nm", "property": "effective masses", "method": {"name": "r²SCAN without spin–orbit coupling or phonons, as the bare bands' conductivity masses, averaged over each edge's carriers at 300 K", "program": "The DFT code and BoltzTraP2 26.3.1"}, "notes": ["A carrier's mass is the harmonic mean over directions.", "The distance to the next band is the least at one k-point, among the states within 0.1 eV of the edge.", "A density-of-states mass is that of one band with both spins which would hold as many carriers.", "The moments are held in their order, which a real crystal may have lost at 300 K. Another order, even of nearly the same energy, can halve or double a heavy mass.", "The remaining notes are on the crystal's structure and ground state.", "r²SCAN can choose the wrong magnetic order, or give one to a crystal that really has none."], "caution": "Some of these results are doubtful; see the notes after them.", "structure": {"cell": {"a": 4.626, "c": 9.236}, "sites": [["Pt", "2a", 0, 0, 0], ["Cr", "2a", 0, 0, 0.3372], ["Hf", "2a", 0, 0, 0.6685], ["O", "4c", 0.1847, 0.1847, 0.173], ["O", "4c", 0.1955, 0.1955, 0.4951], ["O", "4c", 0.2086, 0.2086, 0.8366]], "relaxed_in": "r²SCAN", "starting_structure": "a calculated one from the Alexandria database"}, "values": {"electron_mass_mₑ": 3.5, "electron_masses_by_direction_mₑ": {"in the ab plane": 2.8, "along c": 8.5}, "electron_density_of_states_mass_mₑ": 2.7, "effective_density_of_conduction_states_at_300_K_per_cm3": 1.1e+20, "conduction_bottom_at": "Γ", "distance_to_the_next_conduction_band_of_its_spin_eV": 0.0, "distance_to_the_conduction_bottom_of_the_other_spin_eV": 0.94, "hole_mass_mₑ": 1.3, "hole_masses_by_direction_mₑ": {"in the ab plane": 1.1, "along c": 2.1}, "hole_density_of_states_mass_mₑ": 1.3, "effective_density_of_valence_states_at_300_K_per_cm3": 3.5e+19, "valence_top_at": "Γ", "distance_to_the_next_valence_band_of_its_spin_eV": 0.0, "distance_to_the_valence_top_of_the_other_spin_eV": 0.36}, "ground_state": {"method": "r²SCAN", "program": "dft", "energy_above_hull_meV_per_atom": 82, "magnetic_order": "ferromagnetic"}, "notes_on_the_results": {"notes": ["Two bands of one spin meet at the valence top, to within 5 meV.", "The gap of these bands, 0.11 eV, is well under HSE06's, 1.55, but HSE06 can overstate the gaps of such compounds, so either may be the nearer.", "The real crystal may be a metal, without these band edges.", "The remaining notes are on the crystal's structure and ground state.", "Without a U, the gap in r²SCAN of a compound with moments on an open d shell can be several times too narrow."], "on_the_method": {"known_error": "We have no test on magnets or on bands as narrow as its electrons', whose masses depend strongly on the functional, and whose real carriers often hop as small polarons."}}, "run_times": {"this_property": ["r²SCAN single point with band energies, 6 runs (18 atoms, 256 k-points, spin-polarised): from 14 s (bands at 40 k-points) to 92 s (bands at 320 k-points) on 16 vCPUs (AMD EPYC), summing to 5.2 min.", "BoltzTraP2, band interpolation and Boltzmann transport (18 atoms, 8 bands, 444 irreducible k-points): 13 s on 4 vCPUs (Intel Xeon).", "Together these used 84 vCPU-minutes."]}}